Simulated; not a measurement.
{"formula": "Ra2BiIrO6", "space_group": "Fm-3m", "property": "electric field gradients and quadrupole couplings", "method": {"name": "r²SCAN", "program": "dft", "known_error": "These runs use the DFT code's usual PAW data, as the ground state did."}, "notes": ["The gradients are for atoms at rest. Vzz is the tensor's principal value of largest size. A coupling is the size of eQVzz/h, for the isotope's tabulated quadrupole moment Q (Stone, IAEA, INDC(NDS)-0833, 2021).", "Spin–orbit coupling is left out, which can move the gradients at and beside Bi and Ir. In our tests it moved some heavy elements' by next to nothing, and Bi's in Bi₂Se₃ by over half.", "The gradients are those of the magnetic state, whose order, uneven filling of the orbitals or slight distortion can give a site a gradient or an asymmetry that the structure's symmetry forbids. Where it makes a site's atoms differ, the largest is given. An NQR line leaves out the hyperfine field of that order, which would split it.", "The remaining notes are on the crystal's structure and ground state.", "Nearly all the compounds of Ra from which the hull is built are copies of like elements' compounds, so a missing competing phase is likelier than usual.", "Without a U, r²SCAN can turn an insulating oxide or halide with moments into a metal.", "The magnetic orders were compared without spin–orbit coupling, which is strong on Ir, and can change which is lowest.", "r²SCAN can give a metal moments that are too large, or that the real one lacks, and can choose the wrong order."], "structure": {"cell": {"a": 8.576}, "sites": [["Ra", "8c", 0.25, 0.25, 0.25], ["Bi", "4a", 0, 0, 0], ["Ir", "4b", 0.5, 0.5, 0.5], ["O", "24e", 0.2689, 0, 0]], "relaxed_in": "r²SCAN", "starting_structure": "a guess, made by putting other elements into another crystal's structure, with its cell estimated from like compounds, by learned potentials and a fit to DFT's volumes"}, "values": {"sites": {"Ra": {"Vzz_1e21_V_per_m2": 0.0}, "Bi": {"Vzz_1e21_V_per_m2": 0.0}, "Ir": {"Vzz_1e21_V_per_m2": 0.0}, "O": {"Vzz_1e21_V_per_m2": 9.68, "asymmetry": 0.0, "Vzz_axis": "along ⟨100⟩ (towards a neighbouring Ir)", "isotope": "17O", "quadrupole_coupling_size_MHz": 5.99, "highest_NQR_line_MHz": 1.8}}}, "ground_state": {"method": "r²SCAN", "program": "dft", "energy_above_hull_meV_per_atom": 16, "magnetic_order": "ferromagnetic"}, "notes_on_the_results": {"notes": ["Among the atoms of O, Vzz lies along 3 different directions.", "By Löwdin's projections in the DFT code, O's p orbital along the axis of Vzz holds 1.49 electrons, and the two across it 1.74 each on average. These counts move charge from anions to cations, so they compare only between sites with like neighbours, and to about 0.03 electron. In our tests such counts followed large changes of a gradient, but not always those of about 10%.", "The remaining notes are on the crystal's structure and ground state.", "The crystal's relaxation began in space group P-1 with 10 atoms in the primitive cell, and ended within 0.03 Å of the higher symmetry of space group Fm-3m."]}, "run_times": {"this_property": ["r²SCAN single point with electric field gradients (10 atoms, 14×14×14 k-mesh, spin-polarised): 6.9 min on 16 vCPUs (Intel Xeon).", "r²SCAN single point with electric field gradients on a coarser k-mesh as a check (10 atoms, 11×11×11 k-mesh, spin-polarised): 3.0 min on 16 vCPUs (Intel Xeon).", "r²SCAN single point (10 atoms, 8×8×8 k-mesh, spin-polarised): 1.9 min on 16 vCPUs (Intel Xeon).", "Together these used 3.1 vCPU-hours."]}}